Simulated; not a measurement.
{"formula": "LiAcCrH6", "space_group": "P-6m2", "property": "band gap", "method": {"name": "HSE06, without phonons or spin–orbit coupling", "program": "dft", "known_error": "In our tests HSE06 closed several narrow gaps, of up to 0.3 eV, and an optical one of 0.75 eV. A zero can also be false where the real crystal has a lower symmetry."}, "notes": ["The run keeps the crystal's symmetry, so it could miss a gap that needs orbitals or charges to order.", "The remaining notes are on the crystal's structure and ground state.", "r²SCAN can give a metal moments that are too large, or that the real one lacks, and can choose the wrong order.", "r²SCAN puts the magnetic metals Cr, Fe and Co too low in energy beside many of their compounds, so this crystal's energy above the hull may be too high."], "values": {"band_gap_eV": 0.0}, "structure": {"cell": {"a": 4.725, "c": 4.715}, "sites": [["Li", "1a", 0, 0, 0], ["Ac", "1d", "1/3", "2/3", 0.5], ["Cr", "1e", "2/3", "1/3", 0], ["H", "6n", 0.8228, 0.1772, 0.2444]], "relaxed_in": "r²SCAN", "starting_structure": "a calculated one from the Alexandria database"}, "ground_state": {"method": "r²SCAN", "program": "dft", "energy_above_hull_meV_per_atom": 17, "band_gap_eV": 0.0, "band_gap_with_spin_orbit_eV": 0.0, "magnetic_order": "ferromagnetic"}, "notes_on_the_results": {"notes": ["Neither spin has a gap at the Fermi level in HSE06."]}, "run_times": {"this_property": ["HSE06 single point with band energies (9 atoms, 6×6×6 k-mesh, bands at 2 k-points, spin-polarised): 37 s on 16 vCPUs (AMD EPYC).", "PBEsol+U single point, 4 runs (9 atoms, 3×3×3 k-mesh, spin-polarised): 5 to 6 s each on 4 vCPUs (Intel Xeon), summing to 22 s.", "PBEsol+U search for the lowest filling of the orbitals (9 atoms, 3×3×3 k-mesh, spin-polarised, light settings): 24 s on 4 vCPUs (Intel Xeon).", "HSE06 single point (9 atoms, 6×6×6 k-mesh, spin-polarised): 49 s on 16 vCPUs (Intel Xeon).", "Together these used 26 vCPU-minutes."]}}